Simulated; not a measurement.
{"material": "A free film of wurtzite (P6₃mc) GaN with (0001) faces, 10 layers of cations thick, at its crystal's own lattice, bare", "series": ["A free film of a compound in the phase wurtzite (P6₃mc) with (0001) faces, 10 layers of cations thick, at its crystal's own lattice, bare. What changes is the compound.", "A free film of wurtzite (P6₃mc) GaN with (0001) faces, at its crystal's own lattice, bare. What changes is the thickness."], "method": "Plane-wave PAW DFT in VASP 6.6.1, with static nuclei and a 600 eV cutoff, on a neutral periodic film of Ga10N10 with 14 Å of vacuum and a dipole correction. It was cut from the crystal's r²SCAN+rVV10 structure (indexed on a cell of 3.185, 3.185 and 5.188 Å at 90.0°, 90.0° and 120.0°), with a face of 3.185 × 3.185 Å at 60.0°. Energies are on a 3×6 k-mesh that is shifted off Γ. There is no vibrational energy, substrate or electrode. The learned potential PET-MAD, with an electrostatic term of ours, relaxed 224 arrangements of a face on 1 cut between the layers of cations, with the inside held, and then 20 whole films. With its steps, r²SCAN+rVV10 relaxed 2 structures, and this is the lowest that keeps the phase. The others ended +2.59 eV from it. One that only DFT keeps may have little or no barrier against leaving its phase. No larger cell was searched, and no other phase unless the film fell into it. Every atom was free, with no symmetry. The other functionals' values are single points on that structure and on its crystal's. By our own marks, a film keeps its phase if at most a twentieth of its middle layers' bonds break, as few are new, and as vectors they lie within 0.28 Å of the crystal's on average. A bond that moves by over 1.2 Å counts as broken.", "known_errors": ["r²SCAN+rVV10's bare surface energies, as means over Wulff shapes, against 17 measured on oxides, nearly all by calorimetry on powders: 28% off on average (our mark is 25%), and 7 are too large in size; the changes between them are 79% off (mark 50%), and 37 of 49 go the right way. This missed our marks. The measurements disagree too: monoclinic ZrO2 has 3.45 J/m² by its heat of solution (Radha et al., 2009), and 1.93 by that of adsorbing water (Drazin and Castro, 2015).", "r²SCAN+rVV10's shifts of the outer atoms, against 18 from diffraction on TiO2, Al2O3, MgO and ZnO: 64% off on average (our mark is 40%), and 12 are too large in size; 16 of 18 have the right sign. This missed our marks.", "The crystals' ionisation energies in HSE06, one-shot or self-consistent, against 9 from photoemission on oxides and GaN: 7% off on average (our mark is 10%), and 3 are too large in size; the changes between them are 71% off (mark 50%), and 24 of 27 go the right way. This missed our marks.", "A search with twice the effort, from another seed, found a lower form, by over 0.02 J/m², in 0 of 40 bare films that keep their phase. The largest gain was 0.00 J/m², or 0% of their mean surface energy.", "The records give the forms so found, but a film with no such start may have missed as much.", "In PBEsol, Quantum ESPRESSO's energies for each area differ from VASP's by 1.1% on average, in 82 of our bare films.", "On average over the 22 of our bare GaN films that had both, one-shot HSE06 differs from self-consistent HSE06 by 0.2% in the energy for each area, +0.15 eV (+2.4%) in the ionisation energy and -0.00 eV (-0.1%) in the gap."], "doubts": ["Some of these results are doubtful; see the notes after them."], "thickness_at_the_crystal's_density_nm": 2.59, "r²SCAN+rVV10_phase": "Of the 20 bonds that its middle has as cut, it has broken 0, and it has made 0 new. As vectors they lie 0.03 Å from the crystal's. The coordination there is 4.0. So it keeps its phase.", "energies": {"about": "The film's energy over that of its crystal, for the area of its two faces, so it's their mean.", "excess_energy_J_per_m2": {"r²SCAN+rVV10": 3.566, "r²SCAN": 3.357, "PBEsol": 3.141, "LDA": 3.278, "spread_as_percent_of_the_main_value": 12}, "the_compound's_usual_phase": "wurtzite (P6₃mc)", "the_film's_energy_over_that_phase's_crystal_meV_per_cation": {"r²SCAN+rVV10": 391.0, "r²SCAN": 368.0, "PBEsol": 344.3, "LDA": 359.4}}, "r²SCAN+rVV10_stress": {"about": "The film's stress beyond its crystal's, as the mean of its two faces. It's positive where a face would shrink, and x is along the cell's first axis.", "excess_stress_N_per_m": {"xx": -2.43, "yy": -2.46, "xy": -0.02}}, "r²SCAN+rVV10_polarisation": {"the_crystal's_bound_charge_by_formal_charges": "0.74 e on each face of the cell (135 μC/cm²), positive on the top", "cations'_mean_shift_against_the_anions_along_x_y_and_the_normal_A": {"in_the_crystal": [0.0, 0.0, 0.64], "in_the_film's_middle": [0.0, 0.0, 0.611]}, "about_that_shift": "The film's is the crystal's, plus the mean change in each middle cation's offset from the centre of the 5 anions that are its nearest in the unstrained crystal.", "that_shift_in_the_middle_along_the_crystal's_as_percent_of_it": 95}, "levels_eV": {"the_top's_vacuum_over_the_bottom's": {"r²SCAN+rVV10": -2.11, "r²SCAN": -1.58, "PBEsol": -1.92, "LDA": -2.18}, "a_triplet's_energy_over_this_state_in_r²SCAN+rVV10": "about 0.7. "}, "r²SCAN+rVV10_structure": {"about": "Coordinations are Hoppe's effective ones, with their weighted bond lengths. An anion's charge is Bader's, with its hydrogens'. A face's anions are those down to 1.2 Å under its outer layer of cations.", "space_group_within_0.05_A": "P3m1", "its_cut_leaves_two_like_faces": false, "the_crystal": {"coordination": 4.0, "bond_A": 1.949, "bader_charge_e": 1.62, "anions": ["2 N on 4 cations at 1.95 Å, -1.62 e"]}, "layers_of_cations_from_the_top": {"coordination": [3.0, 4.0, 4.0, 4.0, 4.0, 4.0, 4.0, 4.0, 4.0, 3.8], "bond_A": [1.947, 1.951, 1.947, 1.947, 1.946, 1.946, 1.945, 1.944, 1.934, 1.896], "bader_charge_e": [1.24, 1.6, 1.62, 1.62, 1.62, 1.62, 1.62, 1.63, 1.64, 1.65]}, "spacings_between_them_A": [2.639, 2.592, 2.589, 2.587, 2.586, 2.584, 2.584, 2.59, 2.608], "their_changes_from_the_crystal's_percent": [1.7, -0.1, -0.2, -0.3, -0.3, -0.4, -0.4, -0.2, 0.5], "each_face's_anions_and_any_foreign_ones_inside": {"top": ["1 N on 4 cations at 1.96 Å, -1.59 e"], "bottom": ["1 N on 3 cations at 1.87 Å, -1.39 e"]}, "cell_A": [[3.185, 0.0, 0.0], [1.592, 2.758, 0.0], [0.0, 0.0, 37.7]], "fractional_positions": {"Ga": "0.6653 0.6666 0.8144; 0.3327 0.3329 0.7444; 0.6663 0.6662 0.6756; 0.3328 0.3329 0.6069; 0.6663 0.6661 0.5383; 0.3330 0.3328 0.4697; 0.6666 0.6660 0.4012; 0.3335 0.3325 0.3326; 0.6672 0.6657 0.2639; 0.3312 0.3338 0.1948", "N": "0.3322 0.3331 0.7974; 0.6661 0.6662 0.7281; 0.3329 0.3328 0.6594; 0.6661 0.6663 0.5907; 0.3330 0.3328 0.5221; 0.6664 0.6661 0.4535; 0.3332 0.3326 0.3850; 0.6669 0.6658 0.3166; 0.3339 0.3324 0.2493; 0.6645 0.6672 0.1856"}}, "notes_on_the_results": {"doubts": ["The relaxation of the film didn't fully settle, and a force of 0.04 eV/Å is left.", "The gap of the film is closed in r²SCAN+rVV10, so electrons may have moved between its faces or into empty states. Its k-mesh is then too coarse, so its energies and the vacuum's step are unsure, and no band edge is given.", "By formal charges, the crystal's polarisation and any moved ions leave over 11 μC/cm² on each face. So its energy and stress include those of the field and the changed polarisation throughout it, and aren't its faces' own."]}, "run_times": ["a crystal's r²SCAN+rVV10 relaxation in VASP, with steps from PET-MAD (4 atoms): 391 s on 8 vCPUs (AMD EPYC).", "a search of the faces with the learned potential PET-MAD, 2 runs (20 atoms): 58 to 63 s each on 16 vCPUs (Intel Xeon).", "a film's r²SCAN+rVV10 relaxation in VASP, with steps from PET-MAD, 3 runs (20 atoms): 852 to 2,409 s each on 16 vCPUs (Intel Xeon).", "a film's single points in VASP, in r²SCAN+rVV10, r²SCAN, PBEsol and the LDA, with Bader's charges by critic2 (20 atoms): 1,951 s on 16 vCPUs (Intel Xeon).", "a film's r²SCAN+rVV10 single point in VASP, as a triplet (20 atoms): 1,007 s on 16 vCPUs (Intel Xeon).", "a crystal's single points in VASP, in r²SCAN+rVV10, r²SCAN, PBEsol and the LDA, with Bader's charges by critic2, 2 runs (4 atoms): 160 to 286 s each on 8 vCPUs (AMD EPYC).", "a crystal's one-shot HSE06 single point in VASP, after one in r²SCAN+rVV10, 2 runs (4 atoms): 238 to 320 s each on 8 vCPUs (AMD EPYC)."]}